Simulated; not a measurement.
{"formula": "ScAl2Ge2", "space_group": "P-3m1", "property": "relaxed structure and formation energy", "method": {"name": "r²SCAN", "program": "dft", "known_error": "On alloys and other crystals with few anions or none in our tests, it missed measured formation enthalpies by 0.05 eV per atom and volumes by 1.5% on average. Its competing phases and elements may have used any of our builds. Put on one zero, their energies agreed within 0.13 meV per atom in nine of ten, but about one magnetic run in fifty ended in another state."}, "notes": ["A learned potential took the relaxation's first steps, and DFT finished it. No distortion of lower symmetry was looked for, except any that an order of spins or orbitals brings, so the crystal may be unstable against one.", "The hull is built from a list of measured and predicted phases of these elements, in the same method. Most of those were relaxed by a learned potential and then loosely by DFT, which in a few left the potential's cell as it was.", "In our tests the cohesive energies of 22 transition metals missed by 0.4 eV per atom on average, and a compound carries its elements' errors in proportion.", "The states at the Fermi level are averaged over about 0.1 eV.", "The formation energy is relative to hcp Sc (ferromagnetic in r²SCAN, unlike the real metal; the moments lower that metal by about 40 meV per Sc atom), fcc Al and diamond Ge.", "Our list of phases has no other structure of this formula, so none was compared."], "values": {"formation_energy_eV_per_atom": -0.375, "energy_above_hull_meV_per_atom": 13, "cohesive_energy_eV_per_atom": 4.17, "band_gap_eV": 0.0, "states_at_fermi_level_per_eV_per_atom": 0.36, "unenhanced_sommerfeld_coefficient_mJ_per_K2_per_mol_of_atoms": 0.84, "density_g_per_cm3": 4.23, "volume_Å3_per_atom": 19.16, "magnetic_order": "none", "dimensions_of_bonding": 3, "is_polar": false, "nearest_neighbours_Å": {"Al–Ge": 2.5, "Sc–Ge": 2.87}, "neighbours": {"Sc": "6 Ge at 2.87 Å and 6 Al at 3.29 Å", "Al": "4 Ge (3 at 2.50 and 1 at 2.57 Å), 3 Al at 3.05 Å and 3 Sc at 3.29 Å", "Ge": "4 Al (3 at 2.50 and 1 at 2.57 Å) and 3 Sc at 2.87 Å"}, "shortest_distances_of_other_pairs_Å": {"Ge–Ge": 3.95}, "lowest_mixture_of_other_formulas": [{"formula": "ScAl3Ge3", "space_group": "R-3", "share_of_atoms": 0.7, "formation_energy_eV_per_atom": -0.28, "structure_is_by_analogy": true}, {"formula": "ScAlGe", "space_group": "Cmcm", "share_of_atoms": 0.3, "formation_energy_eV_per_atom": -0.639, "structure_is_from": "the Materials Project"}], "energy_above_that_mixture_meV_per_atom": 13}, "structure": {"cell": {"a": 4.163, "c": 6.385}, "sites": [["Sc", "1a", 0, 0, 0], ["Al", "2d", "1/3", "2/3", 0.3525], ["Ge", "2d", "1/3", "2/3", 0.7545]], "relaxed_in": "r²SCAN", "before_relaxation": {"source": "a calculated one, made by putting other elements into a structure from the Materials Project or the Crystallography Open Database and relaxing it with the learned potential PET-OMat", "space_group": "P-3m1", "cell": {"a": 4.218, "c": 6.353}, "sites": [["Sc", "1a", 0, 0, 0], ["Al", "2d", "1/3", "2/3", 0.349], ["Ge", "2d", "1/3", "2/3", 0.7568]]}}, "notes_on_the_results": {"notes": ["The relaxed crystal is itself among the listed phases, one built by analogy with a form of LuAl₂Ge₂.", "No lower state came from starting with parallel or opposed spins."]}, "run_times": {"relaxation_and_ground_state": ["The learned potential PET-MAD, first guess at the structure, which DFT may not use (5 atoms): 10 s on 4 vCPUs (Intel Xeon).", "r²SCAN single point, 8 runs: from 5 s (5 atoms, 450 k-points, light settings) to 11 s (10 atoms, 225 k-points, spin-polarised, light settings) on 4 vCPUs (AMD EPYC), summing to 65 s.", "r²SCAN single point, 2 runs (10 atoms, 288 k-points, spin-polarised, light settings): 8 to 9 s each on 16 vCPUs (AMD EPYC).", "r²SCAN relaxation (5 atoms, 450 k-points, 5 steps): 13 s on 4 vCPUs (AMD EPYC).", "r²SCAN single point with band energies (5 atoms, 450 k-points, bands at 284 k-points): 15 s on 4 vCPUs (AMD EPYC).", "Together these used 11 vCPU-minutes."]}}